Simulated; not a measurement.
{"formula": "TiFeAl", "space_group": "Cmcm", "property": "magnetocrystalline anisotropy and orbital moments", "method": {"name": "r²SCAN with spin–orbit coupling, in the projected form, by second variation, summed by tetrahedra", "program": "dft", "known_error": "On 20 ferromagnetic metals in our tests, given their measured structures and orders, it had the measured easy direction for 16 and the anisotropy constant within a factor of two for 10, but another order can reverse its sign. r²SCAN has no unique form for spins that can tilt. On 60 random magnets with small cells, in the DFT code but with smearing, older PAW data and coarser k-meshes, the spin–orbit part in its multicollinear form, which we trust less, differed from the projected form's by a median of 21%, and had the other sign for 6. In the projected form, second variation came within 10% of self-consistent runs for 56 of the 58 of those that had both."}, "notes": ["The anisotropy field is 2K/M, the magnetic hardness is √(K/μ₀M²), and the bound on the energy product is for a coercivity as large as that field.", "The anisotropy is for 0 K, and includes the dipolar energy. We haven't tested the orbital moments against measurements.", "The remaining notes are on the crystal's structure and ground state.", "r²SCAN puts the magnetic metals Cr, Fe and Co too low in energy beside many of their compounds, so one that has been made can seem unstable, most of all where that element is among its competing phases.", "r²SCAN can give a metal moments that are too large, or that the real one lacks, and can choose the wrong order."], "caution": "The crystal's structure or ground state is in some doubt; see the notes after the results.", "structure": {"cell": {"a": 4.178, "b": 9.861, "c": 4.163}, "sites": [["Ti", "4c", 0, 0.1023, 0.25], ["Fe", "4c", 0, 0.7583, 0.25], ["Al", "4c", 0, 0.4018, 0.25]], "relaxed_in": "r²SCAN", "starting_structure": "a calculated one from the Alexandria database"}, "values": {"anisotropy_constant_MJ_per_m3": 0.32, "anisotropy_energy_meV_per_magnetic_atom": 0.087, "easy_axis": "b", "hard_axis": "a", "direction_is_clear_of_the_k_point_error": true, "anisotropy_field_T": 2.3, "magnetic_hardness_parameter": 1.77, "bound_on_the_energy_product_kJ_per_m3": 26, "spin_magnetisation_T": 0.36, "orbital_moments_μB": {"spins along b": {"Ti": -0.021, "Fe": 0.047}, "spins along c": {"Ti": -0.016, "Fe": 0.046}}}, "ground_state": {"method": "r²SCAN", "program": "dft", "energy_above_hull_meV_per_atom": 42, "magnetic_order": "ferrimagnetic", "kind_of_order_is_decided_in_this_method": false}, "notes_on_the_results": {"notes": ["Spin–orbit coupling is added to the collinear state by second variation. In r²SCAN the spin moments within atomic spheres are Ti −0.64, Fe 2.25 μB. The magnetic atoms are taken to be those of Fe.", "The easiest direction is b. Spins along c cost 0.087 meV per magnetic atom more, and along a, the hardest, 0.105. The barrier between the first two is K = 0.323 MJ/m³, to within about 0.015 from the k-points and how they are summed.", "In meV per magnetic atom, the energy along c less that along b is made of +0.109 from spin–orbit coupling in second variation with smearing, +0.004 from removing the smearing and −0.026 from the dipolar fields between the atoms (without a sample's shape). Half the change in each element's spin–orbit energy is Ti +0.006, Fe +0.098, Al +0.006. That splits what two elements cause together equally between them, and would add up to the first part if second order were exact.", "Orbital moments are means over a site's atoms, projected on orthogonalised (Löwdin) atomic orbitals, in second variation, and positive where parallel to the atom's spin.", "The dipolar part is summed over the spin density of the run without spin–orbit coupling. It leaves out each atom's field on itself, taking an atom to be all the points that lie nearest to it. With touching spheres as the atoms, it would be −0.024 meV per magnetic atom, in place of −0.026.", "In its projected form, r²SCAN sees the spin density only along the direction that is being tested, so a tilt of the spins away from that direction has no exchange field.", "The finest k-mesh has 4,320 points. The directions' energies are summed on it by tetrahedra, which have no smearing but converge more slowly with the k-mesh. The density, the spin and orbital moments and the elements' shares have a Gaussian smearing of 0.1 eV. The PAW data and the cutoff, of 561 eV, are the defaults of the DFT code.", "The remaining notes are on the crystal's structure and ground state.", "Another structure of this formula, one from the Materials Project in space group Amm2, lies 18 meV per atom below the crystal.", "The magnetic order is undecided, since the lowest states are too close to rank with confidence."]}, "run_times": {"this_property": ["r²SCAN single point (6 atoms, 540 k-points, spin-polarised): 22 s on 4 vCPUs (Intel Xeon).", "NumPy and SciPy, dipolar sum over the spin density: 4 s on 4 vCPUs (Intel Xeon).", "r²SCAN single point with force-theorem magnetic anisotropy, continued from the converged state (6 atoms, 540 k-points, 4,320-point k-mesh for the non-self-consistent bands, spin-polarised): 2.6 min on 4 vCPUs (Intel Xeon).", "Together these used 12 vCPU-minutes."]}}